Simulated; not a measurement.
{"formula": "CaZn2(O2)(PO4)2", "space_group": "C2/c", "property": "lattice thermal conductivity", "of": {"temperature_K": 300}, "method": {"name": "the phonons' Boltzmann equation with three-phonon, four-phonon and isotope scattering but none by spins, and wave-like tunnelling between branches, on forces from r²SCAN", "program": "The DFT code, phono3py 4.13 and FourPhonon 1.3, with our own scripts for the force constants", "known_error": "In our tests near 300 K, some in PBEsol, crystals that were too anharmonic for this method or had imaginary modes came out at 0.3 to 4 times the measured value."}, "notes": ["The crystal is taken as perfectly ordered, and any mixing of its elements on one kind of site, as in a solid solution, would usually lower the conductivity, and greatly if their masses differ widely.", "The forces are those of the antiferromagnetic state that was calculated, at 0 K. Heat that the spins carry is left out, and so is their scattering of phonons. That scattering would lower the lattice's part, above all where the spins are disordered. In our test at 300 K, MnF₂, MnO and MnTe, and NiO and Fe₂O₃ with a U, came out at 0.7 to 1.4 times their measured conductivities, but Cr₂O₃ at 3.4 times.", "An element's sites are numbered in the order in which the structure lists them.", "Wavevectors q are in the reciprocal axes of the conventional cell.", "The remaining notes are on the crystal's structure and ground state.", "Where the moments lie on non-metals, the gap in r²SCAN can be far narrower than a hybrid functional's.", "r²SCAN can choose the wrong magnetic order, or give one to a crystal that really has none."], "caution": "Some of these results are doubtful; see the notes after them.", "values": {"conductivity_W_per_m_K": null}, "structure": {"cell": {"a": 17.415, "b": 7.445, "c": 6.649, "beta": 109.12}, "sites": [["Ca", "4e", 0, 0.1209, 0.25], ["Zn", "8f", 0.2132, 0.4906, 0.4694], ["P", "8f", 0.1489, 0.1777, 0.6705], ["O", "8f", 0.0221, 0.4388, 0.0417], ["O", "8f", 0.0737, 0.0585, 0.6099], ["O", "8f", 0.1447, 0.2833, 0.4662], ["O", "8f", 0.1519, 0.2983, 0.857], ["O", "8f", 0.2275, 0.0576, 0.7322]], "relaxed_in": "r²SCAN", "starting_structure": "a calculated one from the Alexandria database"}, "ground_state": {"method": "r²SCAN", "program": "dft", "energy_above_hull_meV_per_atom": 36, "magnetic_order": "antiferromagnetic"}, "notes_on_the_results": {"notes": ["The conductivity isn't settled, since the calculation gives its phonons a mean width of 46.2% of their frequencies, counting none as over 100%, which is too wide for the method, whose limit is 8%. That width may be the method's error, since the crystal has stiff bonds, with phonons up to 1603 cm⁻¹, and where such bonds swing, as in a molecular ion, this method can overstate four-phonon scattering. Without four-phonon scattering, whose calculated rates are unsure once they are so high, the mean width would be 4.9%. The fitted force constants give no imaginary phonon.", "The solution itself came to 0.73 W/(m K), as a mean over directions. That and the figures below may be far off, and count as no values. In our tests, crystals that were too anharmonic mostly came out at 0.4 to 0.9 times their measured conductivities, but CuI at 4 times. The force constants were fitted to the forces in 70 randomly displaced supercells, with Born charges found by perturbation theory with PBEsol, on the crystal as relaxed in that.", "By direction, the solution came to 0.61 W/(m K) along a, 0.85 along b and 0.63 along c, and its principal values are 0.54, 0.79 and 0.85. The lowest lies 33° from a.", "The heat capacity is 2.14 MJ/(m³ K). In displacements as large as classical thermal motion's, the cubic forces are 14% of the harmonic ones. The strongest bonds set that figure, which says little of a loosely held atom. Over all the modes, most of which carry little heat, the phonons' widths are on average 46.2% of their frequencies, and would be 4.9% without four-phonon scattering. Four-phonon collisions make 30% of the scattering of those that carry the heat.", "Half of the heat is carried by phonons below 249 cm⁻¹, and nine tenths below 951, in a spectrum that reaches 1603 and whose widest gap runs from 1167 to 1600. Half is carried by free paths of over 0.46 nm, in modes that hold 5.7% of the heat capacity. Half is carried by phonons that are faster than 1.1 km/s, and half by those that live longer than 0.47 ps. These medians follow whichever modes still carry the heat, so more scattering can raise them.", "By frequency, in steps of 200 cm⁻¹ from zero, the shares of the heat are 19, 53, 10, 6, 2 and 9%. By branch, counted from the lowest at each wavevector, the first 6 carry 2, 1, 0, 0, 0 and 0%, and the other 84 together 97%.", "These are the 8 modes with the largest shares of the heat on this mesh of 210 wavevectors, each with its number of equivalent wavevectors, its frequency, speed and lifetime, and their joint share: branch 2 at q = (0, 1/5, 0), ×2, 24 cm⁻¹, 2.6 km/s, 0.52 ps, 1.0%; branch 48 at q = (1/3, 0, 0), ×2, 322 cm⁻¹, 3.0 km/s, 0.59 ps, 0.6%; branch 39 at q = (0, 1/5, 1/7), ×4, 251 cm⁻¹, 1.9 km/s, 0.52 ps, 0.5%; branch 70 at q = (0, 1/5, 1/7), ×4, 644 cm⁻¹, 2.6 km/s, 0.52 ps, 0.5%; branch 1 at q = (1/3, 1/5, 0), ×4, 23 cm⁻¹, 2.2 km/s, 0.21 ps, 0.5%; branch 84 at q = (1/3, 0, −1/7), ×2, 1093 cm⁻¹, 6.1 km/s, 0.58 ps, 0.5%; branch 37 at q = (2/3, 1/5, −2/7), ×4, 230 cm⁻¹, 1.6 km/s, 0.59 ps, 0.4%; branch 70 at q = (1/3, 1/5, −1/7), ×4, 641 cm⁻¹, 2.4 km/s, 0.51 ps, 0.4%. The modes nearest Γ also stand for the longer waves that the mesh misses, so their shares, and those of the lowest frequencies, depend on the mesh. The four-phonon rates are sampled at random, so the lifetime and share of a mode that is scattered mostly that way can be far off.", "It would be 57% higher without four-phonon scattering, the same with one isotope of each element, and the same by relaxation times, which treat every collision as resisting the flow. Tunnelling between modes gives 90% of it, or 0.65 W/(m K), which is left out of the shares of the heat above. In grains of 100 nm, whose walls scatter every phonon, it is 0.72 W/(m K), or 99% as much. That includes 0.65 W/(m K) of tunnelling, which was calculated again with the walls' scattering added to the modes' widths. Of the heat in those grains, tunnelling aside, half is carried below 249 cm⁻¹ and nine tenths below 951, and the lowest three branches carry 3%. With tunnelling, the conductivity within such a grain is 0.61 W/(m K) along a, 0.85 along b and 0.63 along c. Tunnelling isn't calculated again for the mean values without four-phonon scattering and with one isotope of each element, but is held at 0.65 W/(m K).", "By the fitted force constants, the lowest optical mode at Γ is 49 cm⁻¹, with 96% of its kinetic energy on O (94% on O1); and the lowest mode of the waves that double the cell, at the zone-boundary point q = (1, 0, 0), is 29 cm⁻¹, moving the atoms mostly along b, with 37% of its kinetic energy on Zn, 37% on O (12% on O2 and 10% on O4) and 18% on P. Under 40 cm⁻¹ the fit can be off by tens of cm⁻¹, and can hide a weak instability. A mode can be low because its atoms are heavy, so these shares needn't show which atom is held most loosely.", "At 300 K its phonons are strongly damped. Heat then also shifts their frequencies, which is left out, and can change the value by a third or more. The widths and the four-phonon share may be too high, and the conductivity too low, since the crystal has stiff bonds, with phonons up to 1603 cm⁻¹, and where such bonds swing, as in a molecular ion, this method can overstate four-phonon scattering.", "A separate calculation of its harmonic spectrum, by frozen waves, found no imaginary mode at its own wavevectors."]}, "run_times": {"this_property": ["Drawing of randomly displaced supercells: 4 s on 4 vCPUs (AMD EPYC).", "r²SCAN single point, 74 runs (spin-polarised): from 14 s (90 atoms, 6 k-points) to 3.2 min (150 atoms, 2×2×2 k-mesh) on 16 vCPUs, summing to 58 min.", "PBEsol single point, 2 runs (30 atoms, spin-polarised): 12 s (24 k-points) and 50 s (84 k-points) on 16 vCPUs (Intel Xeon).", "PBEsol relaxation (30 atoms, 24 k-points, spin-polarised, 7 steps): 11 s on 16 vCPUs (AMD EPYC).", "PBEsol single point with band energies, 3 runs (30 atoms, 84 k-points, spin-polarised): from 20 s (bands at 45 k-points) to 67 s (bands at 99 k-points) on 16 vCPUs, summing to 2.0 min.", "PBEsol DFPT permittivity and Born charges with their ground state (30 atoms, 60 k-points, further k-points of its own for the field's response, spin-polarised): 59 s on 16 vCPUs (AMD EPYC).", "phono3py and FourPhonon, phonon Boltzmann transport with three-phonon scattering and randomly sampled four-phonon processes, after a fit of force constants to given forces (30 atoms, 210 three-phonon q-points): 8.2 min on 16 vCPUs (AMD EPYC).", "Together these used 19 vCPU-hours."]}}